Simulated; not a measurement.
{"formula": "CePd2In", "space_group": "P6_3/mmc", "property": "orbital make-up of the electronic states", "method": {"name": "r²SCAN, with Löwdin's projections of the states", "program": "our DFT code", "known_error": "In our tests on 61 crystals, our DFT code and VASP agreed within 0.05 eV on a centre and 1 point on a share nine times in ten, but another choice of orbitals often changes a share by 10 to 60% of itself, and typically moves a centre by 0.1 eV, or by 0.3 for an early metal's d and 0.7 for a metal's p."}, "notes": ["Our DFT code projects the states on free atoms' orbitals, made orthogonal by Löwdin's method, and our own script averages over energy, so counts and shares are approximate.", "A shell's centre is the mean energy of the middle 80% of its filled states, over all its element's atoms, and its marks are the means around their 10% and 90% points. Its count includes its share of the bonds, so a formally empty shell has one too.", "Energies are from the Fermi level, and states are counted down to −12 eV, or −17 for Ce 5d, In 5s and In 5p. A shell may have gaps between its marks, so its centre is a mean and needn't be a level. Weight in a distant band can pull a mark far out, and the centre too.", "Densities of states are of both spins, and are converged to about 5%, except beside narrow peaks and in dips. Those at the Fermi level are averaged over about 0.1 eV, so beside a steep edge they take in its tail.", "The rest of the states lies in shells that aren't named, such as most elements' outer s, or in no orbital, as between the atoms. Most metals' empty p shells aren't projected on, so their neighbours' counts and shares take in part of that weight.", "The d shell of Ce is wide enough to take in part of the neighbours' states, so its weight in the filled states and at the Fermi level can be too high.", "These states are calculated without spin–orbit coupling, which would split Ce 4f and In 5p.", "The remaining notes are on the crystal's structure and ground state.", "r²SCAN leaves the 4f electron of trivalent Ce at the Fermi level, which can make an insulator a metal. A partly filled 4f shell has several states in r²SCAN, and a calculation can end in one that is up to 0.1 eV per atom above the lowest.", "r²SCAN can give a metal moments that are too large, or that the real one lacks, and can choose the wrong order."], "caution": "The crystal's structure or ground state is in some doubt; see the notes after the results.", "values": {"filled_shells": {"Ce 5d": {"electrons_per_atom": 2.1, "centre_eV": -2.46, "lower_mark_eV": -5.5, "upper_mark_eV": -0.3}, "Ce 4f": {"electrons_per_atom": 1.1, "centre_eV": -0.34, "lower_mark_eV": -2.3, "upper_mark_eV": -0.1}, "Pd 4d": {"electrons_per_atom": 9.3, "centre_eV": -3.19, "lower_mark_eV": -4.2, "upper_mark_eV": -2.1}, "In 5s": {"electrons_per_atom": 1.2, "centre_eV": -5.94, "lower_mark_eV": -7.2, "upper_mark_eV": -1.6}, "In 5p": {"electrons_per_atom": 2.0, "centre_eV": -2.59, "lower_mark_eV": -4.6, "upper_mark_eV": -0.3}}, "states_at_the_fermi_level_per_eV_per_atom": 0.72, "mean_states_per_eV_per_atom_in_ranges_from_the_fermi_level": {"−1.5 to 0 eV": 0.64, "−0.3 to 0 eV": 1.14, "0 to 0.3 eV": 0.67, "0 to 1.5 eV": 1.2}, "shares_at_the_fermi_level_percent": {"Ce 4f": 33, "In 5p": 24, "Ce 5d": 21, "Pd 4d": 11, "In 5s": 1, "the rest": 9}, "states_at_the_fermi_level_per_eV_per_atom_of_its_element": {"Ce 5d": 0.62, "Ce 4f": 0.96, "Pd 4d": 0.16, "In 5s": 0.039, "In 5p": 0.69}}, "structure": {"cell": {"a": 4.641, "c": 9.219}, "sites": [["Ce", "2c", "1/3", "2/3", 0.25], ["Pd", "4f", "1/3", "2/3", 0.5804], ["In", "2a", 0, 0, 0]], "relaxed_in": "r²SCAN", "starting_structure": "a measured one from the Crystallography Open Database"}, "ground_state": {"method": "r²SCAN", "program": "our DFT code", "energy_above_hull_meV_per_atom": 3, "magnetic_order": "antiferromagnetic", "kind_of_order_is_decided_in_this_method": false}, "notes_on_the_results": {"notes": ["Within 1.5 eV of the Fermi level the density of states, per eV and atom and averaged over about 0.1 eV, is highest (3.44) at the upper end of that range. Within 1.5 eV of the Fermi level it is lowest (0.38) at −1.00 eV.", "The remaining notes are on the crystal's structure and ground state.", "Learned potentials relaxed some other structures of this formula and put them higher, and DFT didn't calculate them, so one may still be lower.", "The magnetic order is undecided, since the lowest states are too close to rank with confidence."]}, "run_times": {"this_property": ["Our DFT code, r²SCAN single point with density of states (16 atoms, 320 k-points, 2,025-point k-mesh for the density of states, spin-polarised): 5.8 min on 32 vCPUs (AMD EPYC)."]}}